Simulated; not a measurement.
{"formula": "CaPt(BO3)2", "space_group": "R-3", "property": "effective masses", "method": {"name": "r²SCAN without spin–orbit coupling or phonons, as the bare bands' conductivity masses, averaged over each edge's carriers at 300 K", "program": "The DFT code and BoltzTraP2 26.3.1", "known_error": "We have no test on the edges of a gap that may lie between d levels, whose masses depend strongly on the functional."}, "notes": ["A carrier's mass is the harmonic mean over directions.", "The distance to the next band is the least at one k-point, among the states within 0.1 eV of the edge.", "Coordinates of k are in the reciprocal axes of the conventional cell.", "The remaining notes are on the crystal's structure and ground state.", "In our tests on compounds of Rh, Ir, Pd, Pt or Au with oxygen or a halogen, the gap in r²SCAN was typically 30 to 50% narrower than HSE06's, which may itself be too wide."], "structure": {"cell": {"a": 4.793, "c": 16.033}, "sites": [["Ca", "3a", 0, 0, 0], ["Pt", "3b", 0, 0, 0.5], ["B", "6c", 0, 0, 0.2349], ["O", "18f", 0.0266, 0.2989, 0.2397]], "relaxed_in": "r²SCAN", "starting_structure": "a calculated one, made by putting other elements into a structure from the Materials Project or the Crystallography Open Database and relaxing it with the learned potential PET-OMat"}, "values": {"electron_mass_mₑ": 2.7, "electron_masses_by_direction_mₑ": {"in the ab plane": 2.4, "along c": 3.5}, "electron_density_of_states_mass_mₑ": 7.8, "effective_density_of_conduction_states_at_300_K_per_cm3": 5.5e+20, "conduction_bottom_at": "zone-boundary point k = (0, 0.5, 1)", "distance_to_the_next_conduction_band_eV": 0.32, "hole_mass_mₑ": 2.4, "hole_masses_by_direction_mₑ": {"in the ab plane": 2.6, "along c": 2.1}, "hole_density_of_states_mass_mₑ": 7.6, "effective_density_of_valence_states_at_300_K_per_cm3": 5.2e+20, "valence_top_at": "zone-boundary point k = (0.5, 0, 0.5)", "distance_to_the_next_valence_band_eV": 0.29}, "ground_state": {"method": "r²SCAN", "program": "dft", "energy_above_hull_meV_per_atom": 10, "magnetic_order": "none"}, "run_times": {"this_property": ["r²SCAN single point with band energies (10 atoms, 98 k-points, bands at 114 k-points): 11 s on 4 vCPUs (AMD EPYC).", "r²SCAN single point with band energies, 4 runs (10 atoms, 98 k-points): from 7 s (bands at 286 k-points) to 9 s (bands at 320 k-points) on 16 vCPUs (AMD EPYC), summing to 32 s.", "BoltzTraP2, band interpolation and Boltzmann transport (10 atoms, 5 bands, 570 irreducible k-points): 13 s on 4 vCPUs (AMD EPYC).", "Together these used 10 vCPU-minutes."]}}